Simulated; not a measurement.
{"subject": "Diffusion of one Ir adatom at a close-packed step of Ni(100)", "series": ["Adatoms at a close-packed step of Ni(100), in which the adatom changes", "Ir adatoms at a close-packed step of metals' fcc (100) faces, in which the substrate's metal changes"], "substrate": "The cell has Ni₈₀ and one adatom, in 10.05 × 11.51 Å at 84°, and is 23.3 Å high. It was cut from the fcc crystal (a = 3.554 Å in RPBE), with close-packed rows along x, and its lowest 40 atoms are held. The slab is the vicinal (9 1 1) face, whose straight steps have no kinks and lie only four or five rows apart. In RPBE the slab's moments of over 0.3 μB are all parallel. The clean slab was relaxed in each semilocal method, also from one random shake, which found nothing lower by over 0.02 eV. No other reconstruction was tried, whatever the real face does.", "method": {"RPBE": "Plane-wave PAW in the DFT code, with a cutoff of 420 eV (the middle of a smooth one), 3 × 3 k-points centred on Γ, Gaussian smearing of 0.15 eV extrapolated to zero, and a dipole correction. Spin is collinear, with a free moment. Each site and saddle is converged to 0.03 eV/Å on DFT's own forces, and each saddle's DFT curvature along its path is negative or nearly zero, unless a doubt says otherwise. Forces had an SCF tolerance of 1e-6 eV an atom, which is looser than the default. Each energy had the default, and the program's search for lower electronic states. In a magnetic slab that search keeps the order of the slab's moments.", "r²SCAN+rVV10": "Converged in the same way at its own lattice constant (-2.5%), with a cutoff of 570 eV. Its points began at RPBE's, and it had no search of its own for other sites or paths.", "search": "The learned potential PET-OMat-S v1.0.0, corrected to this case's 58 RPBE points, proposed the structures. From 18 unlike places it found 4 sites and traced 6 paths between sites, and 1 exchange with one surface atom, of which DFT followed the lowest if it came within about 0.6 eV of the hops. Every energy here is DFT's, but which sites a saddle joins, and the stability of each point in other directions, rest on that corrected potential.", "left_out": "The energies have no zero-point or thermal part, and no spin–orbit coupling. The cell is neutral, and the surface has no defects but those named."}, "known_errors": ["Against 5 measured barriers along steps, r²SCAN+rVV10's median error is 35% (0.27 eV), and against 10 measured Ehrlich–Schwoebel barriers it is 0.15 eV (120% of their mean size), with 0.68 eV the worst. PBEsol's are 39% and 136%, and RPBE's 30% and 98%. Always guessing the median measured value would err by 18% and 0.05 eV (44%), so both miss our marks. It was noticed afterwards that one measured descent probably counts from a trap at the step's brink. Counted so, r²SCAN+rVV10's median error falls to 0.10 eV (85%), which still misses. Real steps have kinks, at which descent can be easier. On flat faces, mostly of metals, r²SCAN+rVV10's barriers have a median error of 26% against 87 measurements, which misses our mark of 20%.", "Against 26 measured adsorption energies of metal atoms, nearly all on metals, r²SCAN+rVV10's median error is 26% (0.53 eV; always guessing the measured median gives 15%), and it binds too strongly in 21. That misses our mark of 10%.", "A harder search from other starts, begun on another potential, was made for 7 random cases of this sort (1 slower one had not ended, and may do worse). It changed none of 27 barriers by over 0.03 eV, and 1 more had a value in only one of the searches. Rearranged structures are only met by chance, and it met one over 0.1 eV below the usual search's lowest in none of those cases.", "In 4 random cases at steps, one more layer with a finer k-mesh and more vacuum changed barriers by a mean of 0.02 eV (4% of their mean size) and at most 0.05 eV, and adsorption energies by a mean of 0.01 eV (1% or less of their mean size) and at most 0.01 eV. It changed one case's Ehrlich–Schwoebel barriers by more, from +0.09 to -0.06 eV by a hop, and from -0.07 to -0.16 by exchange. Wider terraces weren't tried. "], "meanings": "An adsorption energy is from the clean slab and the free atom, and is negative where the atom binds. The terrace's hop runs along the step, between the first and second rows behind the edge's own. A barrier for descending counts from the lowest site at the brink, or from the terrace's if the brink has none. An Ehrlich–Schwoebel barrier is the descent's saddle less that of the terrace's hop. In an exchange the adatom takes the place of an atom of the edge, and pushes it out to the step's foot. Exchange on the terrace and along the foot isn't covered, though on some (100) faces it is the terrace's easier move.", "doubts": ["Some of these results are doubtful; see the notes after them."], "energies_eV": {"barrier for hopping on the terrace": {"RPBE": 1.132, "r²SCAN+rVV10": 1.173}, "barrier for hopping along the step's foot": {"RPBE": 0.538, "r²SCAN+rVV10": 0.638}, "barrier for descending by a hop": {"RPBE": 1.492, "r²SCAN+rVV10": 1.779}, "Ehrlich–Schwoebel barrier, by a hop": {"RPBE": 0.383, "r²SCAN+rVV10": 0.767}, "barrier for descending by exchange": {"RPBE": 0.709, "r²SCAN+rVV10": 0.743}, "Ehrlich–Schwoebel barrier, by exchange": {"RPBE": -0.399, "r²SCAN+rVV10": -0.27}, "energy at the step's foot, from the terrace": {"RPBE": -0.366, "r²SCAN+rVV10": -0.383}, "adsorption energy at the step's foot": {"RPBE": -5.653, "r²SCAN+rVV10": -6.595}, "adsorption energy in the rearranged structure": {"RPBE": -5.901}}, "rates_per_second": {"about": "At 25, 100, 250 and 400 °C, for crossing one copy of that saddle from the site that its barrier counts from, by transition-state theory with no tunnelling or recrossing. Every method takes RPBE's prefactors, which treat the adatom alone, on a held slab, as a quantum harmonic oscillator. The prefactors haven't been checked against measurements, and an error of 0.1 eV in a barrier changes a rate 49-fold at 25 °C and 5.6-fold at 400 °C.", "hopping on the terrace": {"prefactor": "2.5e12, 2.5e12, 2.5e12, 2.5e12 (from vibrations of 2.9, 2.9 and 4.1 THz at the site, and 3.2 and 4.4 THz across the saddle)", "RPBE": "1.8e-7, 1.3e-3, 3.1e1, 8.2e3", "r²SCAN+rVV10": "3.7e-8, 3.5e-4, 1.2e1, 4.0e3"}, "hopping along the step's foot": {"prefactor": "2.9e12, 2.9e12, 2.9e12, 2.9e12 (from vibrations of 2.7, 3.2 and 3.9 THz at the site, and 2.8 and 4.2 THz across the saddle)", "RPBE": "2.3e3, 1.6e5, 1.9e7, 2.7e8", "r²SCAN+rVV10": "4.8e1, 7.0e3, 2.1e6, 4.8e7"}, "descending by a hop": {"prefactor": "2.5e12, 2.5e12, 2.5e12, 2.5e12 (from vibrations of 2.8, 2.9 and 4.2 THz at the site, and 3.0 and 4.4 THz across the saddle)", "RPBE": "1.5e-13, 1.8e-8, 1.1e-2, 1.7e1", "r²SCAN+rVV10": "2.1e-18, 2.4e-12, 1.8e-5, 1.2e-1"}, "descending by exchange": {"prefactor": "2.5e12, 2.5e12, 2.5e12, 2.5e12 (assumed to be that for hopping on the terrace, so these rates may be tenfold off or more)", "RPBE": "2.5e0, 6.5e2, 3.6e5, 1.2e7", "r²SCAN+rVV10": "6.8e-1, 2.3e2, 1.7e5, 6.7e6"}}, "sites_and_saddles_in_RPBE": {"terrace site": {"nearest_neighbours_A": "4 Ni at 2.39", "distance_beyond_the_edge's_row_A": -3.71, "height_over_the_edge's_row_A": 1.67, "most_displaced_atom_of_the_slab": "Ni, by 0.11 Å", "adatom's_Bader_charge_e": -0.38, "adatom's_Hirshfeld_moment_muB_along_the_top_layer's": 1.46, "change_in_the_work_function_eV": -0.13, "atoms_around_the_adatom_A": "Ir 0.00 0.00 0.00; Ni 1.30 1.51 -1.32; Ni -1.30 1.51 -1.32; Ni -1.30 -1.06 -1.71; Ni 1.30 -1.06 -1.71; Ni 0.00 0.50 -3.28; Ni 0.00 -1.98 -3.67; Ni -2.51 0.50 -3.29; Ni 2.51 0.50 -3.29; Ni 0.00 2.98 -2.93"}, "saddle on the terrace": {"energy_over_the_terrace_site_eV": 1.132, "nearest_neighbours_A": "2 Ni at 2.27", "distance_beyond_the_edge's_row_A": -3.71, "height_over_the_edge's_row_A": 1.79, "most_displaced_atom_of_the_slab": "Ni, by 0.21 Å", "adatom's_Bader_charge_e": -0.32, "adatom's_Hirshfeld_moment_muB_along_the_top_layer's": 1.62, "change_in_the_work_function_eV": -0.13, "adatom's_rough_share_of_the_motion_along_the_path": 0.89, "atoms_around_the_adatom_A": "Ir 0.00 0.00 0.00; Ni 0.00 1.69 -1.52; Ni 0.00 -1.16 -1.96; Ni 2.48 1.47 -1.47; Ni -2.48 -0.98 -1.84; Ni -2.48 1.47 -1.47; Ni 2.48 -0.99 -1.84; Ni 1.26 0.51 -3.41; Ni -1.26 0.51 -3.41"}, "site at the brink": {"energy_over_the_terrace_site_eV": 0.024, "nearest_neighbours_A": "4 Ni at 2.40", "distance_beyond_the_edge's_row_A": -1.19, "height_over_the_edge's_row_A": 1.65, "most_displaced_atom_of_the_slab": "Ni, by 0.12 Å", "adatom's_Bader_charge_e": -0.39, "adatom's_Hirshfeld_moment_muB_along_the_top_layer's": 1.39, "change_in_the_work_function_eV": -0.11, "atoms_around_the_adatom_A": "Ir 0.00 0.00 0.00; Ni -1.30 1.44 -1.40; Ni 1.31 1.44 -1.40; Ni -1.30 -1.08 -1.70; Ni 1.30 -1.08 -1.70; Ni 0.00 0.47 -3.29; Ni 0.00 3.00 -2.85; Ni 0.00 -2.00 -3.67; Ni -2.51 0.49 -3.31; Ni 2.51 0.49 -3.31"}, "saddle of the descent by a hop": {"energy_over_the_terrace_site_eV": 1.516, "nearest_neighbours_A": "2 Ni at 2.27", "distance_beyond_the_edge's_row_A": 0.71, "height_over_the_edge's_row_A": 1.74, "most_displaced_atom_of_the_slab": "Ni, by 0.13 Å", "adatom's_Bader_charge_e": -0.29, "adatom's_Hirshfeld_moment_muB_along_the_top_layer's": 1.69, "change_in_the_work_function_eV": -0.07, "adatom's_rough_share_of_the_motion_along_the_path": 0.94, "atoms_around_the_adatom_A": "Ir 0.00 0.00 0.00; Ni 1.37 -0.44 -1.76; Ni -1.37 -0.44 -1.76; Ni 0.00 1.13 -3.17; Ni 1.26 -2.89 -2.17; Ni -1.27 -2.89 -2.17; Ni 0.00 -1.38 -3.67"}, "saddle of the descent by exchange": {"energy_over_the_terrace_site_eV": 0.733, "nearest_neighbours_A": "1 Ni at 2.32, 1 Ni at 2.34, 1 Ni at 2.37, 1 Ni at 2.53, 1 Ni at 2.76", "distance_beyond_the_edge's_row_A": -0.86, "height_over_the_edge's_row_A": 1.18, "most_displaced_atom_of_the_slab": "Ni, by 1.12 Å, with its neighbours 1 Ni at 2.32, 1 Ir at 2.34, 1 Ni at 2.38, 1 Ni at 2.53 Å", "adatom's_Bader_charge_e": -0.41, "adatom's_Hirshfeld_moment_muB_along_the_top_layer's": 1.33, "change_in_the_work_function_eV": -0.02, "adatom's_rough_share_of_the_motion_along_the_path": 0.41, "atoms_around_the_adatom_A": "Ir 0.00 0.00 0.00; Ni -0.95 -1.63 -1.35; Ni -0.92 2.06 -0.61; Ni 1.84 1.13 -0.98; Ni 1.67 -1.41 -1.28; Ni 0.39 0.10 -2.74; Ni -2.07 0.08 -2.85; Ni -3.22 1.09 -1.00; Ni 0.47 2.61 -2.47; Ni -3.38 -1.40 -1.37; Ni 0.43 -2.41 -3.25; Ni 2.96 0.10 -2.88"}, "site at the step's foot": {"energy_over_the_terrace_site_eV": -0.366, "nearest_neighbours_A": "2 Ni at 2.43, 2 Ni at 2.44, 1 Ni at 2.49", "distance_beyond_the_edge's_row_A": 2.54, "height_over_the_edge's_row_A": 0.0, "most_displaced_atom_of_the_slab": "Ni, by 0.11 Å", "adatom's_Bader_charge_e": -0.38, "adatom's_Hirshfeld_moment_muB_along_the_top_layer's": 1.31, "change_in_the_work_function_eV": -0.02, "atoms_around_the_adatom_A": "Ir 0.00 0.00 0.00; Ni -1.31 -0.96 -1.82; Ni 1.31 -0.96 -1.81; Ni -1.29 1.54 -1.39; Ni 1.29 1.54 -1.39; Ni 0.00 -2.47 -0.37; Ni 0.00 0.56 -3.38; Ni -2.52 -2.52 -0.37; Ni 2.53 -2.52 -0.37"}, "saddle along the step's foot": {"energy_over_the_terrace_site_eV": 0.172, "nearest_neighbours_A": "1 Ni at 2.34, 1 Ni at 2.44, 1 Ni at 2.45, 1 Ni at 2.48", "distance_beyond_the_edge's_row_A": 2.16, "height_over_the_edge's_row_A": 0.32, "most_displaced_atom_of_the_slab": "Ni, by 0.23 Å", "adatom's_Bader_charge_e": -0.37, "adatom's_Hirshfeld_moment_muB_along_the_top_layer's": 1.36, "change_in_the_work_function_eV": 0.0, "adatom's_rough_share_of_the_motion_along_the_path": 0.72, "atoms_around_the_adatom_A": "Ir 0.00 0.00 0.00; Ni -0.02 -0.58 -2.27; Ni 1.26 -2.01 -0.59; Ni -1.28 -2.00 -0.59; Ni -0.02 1.87 -1.63; Ni 2.50 -0.48 -2.03; Ni -2.54 -0.49 -2.04; Ni 2.49 1.97 -1.72; Ni -2.53 1.96 -1.72; Ni -0.02 -3.04 -2.50; Ni 1.25 0.99 -3.65; Ni -1.29 0.99 -3.66"}, "rearranged structure": {"energy_over_the_terrace_site_eV": -0.614, "nearest_neighbours_A": "1 Ni at 2.48, 4 Ni at 2.51, 1 Ni at 2.52, 1 Ni at 2.53", "distance_beyond_the_edge's_row_A": -0.0, "height_over_the_edge's_row_A": 0.11, "most_displaced_atom_of_the_slab": "Ni, by 2.44 Å, with its neighbours 1 Ni at 2.37, 1 Ni at 2.47, 3 Ni at 2.50, 1 Ir at 2.51, 2 Ni at 2.53, 1 Ni at 2.55, 1 Ni at 2.56, 1 Ni at 2.57 Å", "adatom's_Bader_charge_e": -0.45, "adatom's_Hirshfeld_moment_muB_along_the_top_layer's": 1.01, "change_in_the_work_function_eV": -0.01, "atoms_around_the_adatom_A": "Ir 0.00 0.00 0.00; Ni -0.01 -2.44 -0.44; Ni -1.27 -0.92 -1.96; Ni 1.23 1.58 -1.52; Ni 1.26 -0.93 -1.96; Ni -1.26 1.60 -1.47; Ni -2.52 0.02 -0.06; Ni 2.52 0.06 -0.06; Ni 2.52 -2.42 -0.44; Ni -2.52 -2.44 -0.44; Ni 2.51 2.50 0.25; Ni 0.00 0.62 -3.51"}}, "clean_surface": {"work_function_eV": {"RPBE": 4.63, "r²SCAN+rVV10": 4.88}, "largest_Hirshfeld_moment_of_an_atom_muB": {"RPBE": 0.78, "r²SCAN+rVV10": 0.92}}, "free_atom": {"moment_muB": {"RPBE": 3.0, "r²SCAN+rVV10": 3.0}}, "notes_on_the_results": {"doubts": ["The search met a structure in which the atom has gone beneath the surface, or displaced or reacted with its atoms, and which is 0.25 eV lower in RPBE. So any barriers are those of a metastable adatom, and the barrier to that structure, which wasn't calculated, may be lower."]}, "run_times": ["r²SCAN+rVV10 relaxation of a bulk metal in the DFT code (1 atoms): 9 s on 8 vCPUs (AMD EPYC).", "r²SCAN+rVV10 relaxation of a clean slab (80 atoms): 1,338 s on 16 vCPUs (Intel Xeon).", "RPBE relaxation of a bulk metal in the DFT code (1 atoms): 8 s on 8 vCPUs (AMD EPYC).", "RPBE relaxation of a clean slab, 2 runs (80 atoms): 109 to 387 s each on 16 vCPUs (Intel Xeon 6975P-C).", "search for sites and paths on the learned potential PET-OMat-S v1.0.0 (81 atoms): 147 s on 8 vCPUs (Intel Xeon).", "RPBE single points that steer the search in the DFT code, 7 runs (81 atoms): 11 to 18 s each on one H100.", "search for sites and paths on the learned potential PET-OMat-S v1.0.0, corrected to the DFT points so far, 4 runs (81 atoms): 117 to 235 s each on 8 vCPUs (AMD EPYC, Intel Xeon).", "RPBE points that settle a minimum, and its search for lower states, in the DFT code, 5 runs (81 atoms): 32 to 104 s each on one H100.", "RPBE points that settle a saddle, and its search for lower states, in the DFT code, 4 runs (81 atoms): 33 to 53 s each on one H100.", "RPBE single point of a clean slab, with the search for lower states, in the DFT code (80 atoms): 491 s on 16 vCPUs (AMD EPYC 9755).", "RPBE states of a free atom in the DFT code (1 atoms): 49 s on 8 vCPUs (AMD EPYC).", "RPBE single points for the adatom's vibrations in the DFT code, 6 runs (81 atoms): 28 to 41 s each on one H100.", "r²SCAN+rVV10 single point of a clean slab, with the search for lower states, in the DFT code (80 atoms): 44 s on one H100.", "r²SCAN+rVV10 states of a free atom in the DFT code (1 atoms): 242 s on 8 vCPUs (AMD EPYC).", "r²SCAN+rVV10 points that settle a saddle, and its search for lower states, in the DFT code, 4 runs (81 atoms): 58 to 73 s each on one H100.", "r²SCAN+rVV10 points that settle a minimum, and its search for lower states, in the DFT code, 3 runs (81 atoms): 58 to 87 s each on one H100."]}